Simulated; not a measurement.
{"title": "A matched pair for the selective deposition of Mo: Mo(cht)(CO)₃, with no inhibitor, on Si₃N₄ and on SiO₂", "precursor": "Mo(cht)(CO)₃ [tricarbonyl(cycloheptatriene)molybdenum]", "co-reactant": "H₂ [hydrogen]", "series": ["Selective deposition: Mo(cht)(CO)₃ [tricarbonyl(cycloheptatriene)molybdenum], with no inhibitor, on two surfaces. The first is each member in turn, and the second is amorphous SiO₂ with 4.1 OH per nm²", "Selective deposition: each precursor, with no inhibitor, on two surfaces. The first is amorphous Si₃N₄ with 4.3 NH₂ and 4.3 NH per nm², and the second is amorphous SiO₂ with 4.1 OH per nm²"], "method": "Plane-wave PAW DFT, on periodic slabs. Learned potentials quenched any glass and proposed the poses and paths, and r²SCAN+rVV10 refined the lowest, so it gives the structures, bond lengths and charges. The other functionals' energies are single points on those structures, with hybrids only where the slab has a gap. A lower pose or path may exist, and only a few sorts of first reaction were searched.", "known_errors": "Such calculations failed our test of whether they predict a measured selectivity. A kinetic rule, which we fixed beforehand, turned their energies into a call of growth on one surface, on the other, or with no selectivity. It was right for 22 of 50 published cases (44%), where always saying “no selectivity” is right for 25. Of the 25 selective cases it got 6 and had 3 backwards, and it called 9 of the other 25 selective. Where all the functionals agreed it was right for 19 of 38. On 24 further cases it got 11, as does that same guess. This tests the slabs, the energies and that rule together, and says nothing of any one energy's accuracy. The simpler comparisons of rates that are given here weren't tested themselves, and neither they nor the methods' agreement should be read as a forecast of whether or where a film grows. Each surface is one small, ideal patch, which is taken to stay as it is. A rate is that of the most reactive site that was found, however scarce, so a face with few such sites can seem as reactive as one with many. Steps, grain boundaries, dirt, later reactions, the precursor's decomposition in the gas and the growth of nuclei are left out, so a ratio of first steps' rates isn't a film's selectivity. This method's transition states missed our check against measurements: r²SCAN+rVV10 put 18 of 19, mostly of small molecules on silicon and metals, lower against the gas than experiments do, and was off by 0.38 eV on average (76% of their mean size, or 3.7 decades in a rate at 250 °C), and rev-vdW-DF2 by 0.30 eV (59%). A second check judged r²SCAN+rVV10's mean errors by pass marks that we fixed beforehand. Its measurements are mostly of small molecules, and its desorptions mostly of weakly bound ones, near 200 K. The 55 free-energy barriers to desorption from metals were 22% off, mostly too high, which passes, but is no better than guessing one value for all (rev-vdW-DF2 was 30% off, mostly too low, and misses). Without Au and Ag r²SCAN+rVV10's error is 32%, which would miss. The 31 on bare oxides and graphite were 18% off, which passes (rev-vdW-DF2 was 29% off, and misses). The 20 prefactors of desorption were 1.5 decades off, mostly too high, which only just passes, but is no better than guessing one value for all. The 16 free-energy barriers to a first reaction on metals were 26% off, mostly too low, which misses (rev-vdW-DF2 was 26% off, mostly too low, and misses). The 14 free-energy barriers to a layer's decomposition on metals were 51% off, mostly too high, which misses, and is no better than guessing one value for all (rev-vdW-DF2 was 50% off, and misses). The worst was four times too high, in a perfect layer that left its fragments no free site, and 3 more layers gave no value. The 10 chances that a precursor reacts at a collision were 4.2 decades off, too high in 8, which misses, and is no better than guessing one value for all (rev-vdW-DF2 was 4.0 decades off, too high in 8, and misses). About half of those references are our estimates from the dose that saturates a face, whereas the calculation is for its best site. The 12 chances that H₂ or CH₄ reacts at a collision with a metal were 1.6 decades off, too high in 12, which passes (rev-vdW-DF2 was 1.0 decades off, too high in 10, and passes). The 43 full layers' densities were 27% off, which misses. On metals the outcome was right for 42 of 43 molecules that react on heating, and 18 of 27 that leave whole, which misses. Another 5 of its slowest cases hadn't ended. No rate was checked for a precursor of Mo, Ru or Hf, on a native oxide, or for any precursor on a layer. The Si₃N₄ slab isn't in its lowest form. The values here count from the slab as it was prepared, unless they say otherwise. The SiO₂ slab isn't in its lowest form. The values here count from the slab as it was prepared, unless they say otherwise.", "definitions": "Energies are electronic ones, in eV, with no zero-point term. A binding energy, a top and a reaction energy count from the surface and the molecule apart, and are negative where they lie lower. A reaction's top is its highest saddle, or what stands in for one, and its products may lie higher still. Its barrier is that top above the whole molecule's bound state, as it's given. No barrier was searched between that state and the gas or a path's start, so the desorption barrier is taken as the binding's size. A reaction's values are those of the site where its path was followed, and its product may lie lower at another. A table of the fastest reaction's rates takes each method's own fastest at each temperature. A star marks what is bound to the surface, and ·H a molecule or ligand that has taken up a hydrogen.", "rates": {"about": "Rates are by transition-state theory, from each named method's energies on r²SCAN+rVV10's structures, with a value for each temperature. The spread is the range of the methods' logarithms. rev-vdW-DF2 and optB88-vdW are close kin, so their agreement shows little. Gases are ideal, with their translation, rigid rotation, symmetry number and spin. Calculated vibrations are r²SCAN+rVV10's harmonic ones, of the whole molecule and of the surface's light atoms that it engages. A small imaginary one counts as real, and any under 50 cm⁻¹ is raised to that. Estimated vibrations come from a rule of ours, which turns a gas's rigid motions into soft vibrations and is fitted to calculated ones, so their prefactors are only typical ones. On 919 calculated states, most of them outside that fit, it misses the free energy's thermal part by 12% on average (about 13-fold in a rate at 280 °C), and by far more with bulky ligands, so it's shifted to match a like calculated state where there is one. Where H₂ meets a precursor's fragment, the estimate for a top or an added product is instead the median of the like calculated ones, which misses those by 7% on average. Every site is taken to cover 0.2 nm², to match the calculated one, to ignore its neighbours and to trap each molecule that strikes it while it's empty. Desorption follows from that by detailed balance. “At once” marks a constant over kT/h, about 10¹³ s⁻¹, where this theory fails and no spread is given. A reaction's rate is how fast an unreacted site is converted for good, if that were its only reaction. A product can fall back until its by-product leaves, or until a further step uses it up, which is assumed to take a second. Only the time that a site spends unreacted is counted, so a rate can exceed that step's. The rate includes the wait for a molecule, so it can't exceed the collisions, and methods that all reach that limit may still differ on the barrier. Tunnelling, other conformers and a weakly bound molecule's free gliding are left out, so the spread isn't the whole error. These are single steps on an ideal face, and not rates of growth.", "celsius": [150, 250, 350], "pressures_Pa": {"precursor": 10, "co-reactant": 100}}, "surfaces": {"Si₃N₄": {"is": "amorphous Si₃N₄ with 4.3 NH₂ and 4.3 NH per nm²", "note": "This is one patch of 1.2 nm² of one glass, whose sites differ from each other and from other patches'. Its top has tetrahedra that share an edge, which may be unusually reactive.", "slab's_band_edges_from_the_vacuum_eV": {"r²SCAN+rVV10": {"highest_filled": -4.53, "lowest_empty": -0.76}, "HSE06-D3(BJ)": {"highest_filled": -5.15, "lowest_empty": -0.75}}}, "SiO₂": {"is": "amorphous SiO₂ with 4.1 OH per nm²", "note": "This is one patch of 1.5 nm² of one glass, whose sites differ from each other and from other patches'. It has strained small rings, and hollows about 5 Å deep.", "slab's_band_edges_from_the_vacuum_eV": {"r²SCAN+rVV10": {"highest_filled": -8.15, "lowest_empty": -1.93}, "HSE06-D3(BJ)": {"highest_filled": -9.09, "lowest_empty": -1.75}}}}, "precursor_on_the_clean_surfaces": {"SiO₂": {"cell": "1.45 nm², 101 atoms before the gas, 1×1 k-points and 540 eV", "doubts": ["The loss of its triene wasn't among the sorts that were searched, and might be faster than any that is given."], "whole_molecule": {"held_by": "2 hydrogen bonds between its O and the face's H", "shortest_distances_Å": {"its O to the face's H": 1.8}, "its_most_stretched_bond": "Mo–C, by 3%", "bader_charge_of_the_bound_molecule_e": 0.03, "binding_energy_eV": {"r²SCAN+rVV10": -1.15, "rev-vdW-DF2": -1.04, "optB88-vdW": -1.39, "HSE06-D3(BJ)": -1.27, "ωB97M-V": -1.16, "spread": "0.35 eV (30%)"}, "vibrations": "calculated", "desorption": {"log10_prefactor_per_second_at_250_C": 19.2, "log10_rate_constant_per_second": {"r²SCAN+rVV10": [6.8, 9.2, 10.8], "rev-vdW-DF2": [8.1, 10.3, 11.7], "optB88-vdW": [4.0, 6.9, 8.8], "HSE06-D3(BJ)": [5.3, 8.0, 9.8], "ωB97M-V": [6.7, 9.1, 10.7], "spread": [4.1, 3.4, 2.9]}}}, "fastest_reaction_by_r²SCAN+rVV10_at_250_C": {"equation": "O–H* + Mo(cht)(CO)₃ → O–Mo(CO)₃(cht·H)*", "doubts": ["Some of these results are doubtful; see the notes after them."], "sort": "addition of the face's O–H to its cht ligand and its Mo", "lengths_at_its_top_Å": {"O–H, parting": 1.39, "H–C, forming": 1.4, "Mo–O, forming": 3.32}, "bader_charge_of_the_gas's_atoms_at_its_end_e": 0.75, "barrier_eV": {"r²SCAN+rVV10": 1.2, "rev-vdW-DF2": 1.09, "optB88-vdW": 1.13, "HSE06-D3(BJ)": 1.25, "ωB97M-V": 1.19, "spread": "0.16 eV (13%)"}, "top_eV": {"r²SCAN+rVV10": 0.05, "rev-vdW-DF2": 0.05, "optB88-vdW": -0.26, "HSE06-D3(BJ)": -0.03, "ωB97M-V": 0.03, "spread": "0.31 eV"}, "reaction_energy_eV": {"r²SCAN+rVV10": -1.12, "rev-vdW-DF2": -1.01, "optB88-vdW": -1.33, "HSE06-D3(BJ)": -1.15, "ωB97M-V": -1.28, "spread": "0.32 eV (29%)"}, "vibrations": "calculated", "log10_prefactor_per_second_at_250_C": 13.8, "notes_on_the_results": {"doubts": ["By r²SCAN+rVV10 at 250 °C its product mostly falls back, so its rate rests on the assumed further step, and would be higher if that is quicker.", "A path with a saddle 0.14 eV lower was passed over, for its poorer product or its other stages."]}}, "log10_rate_of_the_fastest_reaction_per_site_per_second": {"r²SCAN+rVV10": [-2.2, -4.4, -5.9], "rev-vdW-DF2": [-3.4, -5.5, -6.8], "optB88-vdW": [0.0, -2.3, -4.2], "HSE06-D3(BJ)": [-1.8, -4.1, -5.7], "ωB97M-V": [-1.5, -2.8, -4.5], "spread": [3.4, 3.2, 2.6]}, "other_reactions": [{"equation": "Mo(cht)(CO)₃ → Mo(cht)(CO)₂* + CO", "r²SCAN+rVV10": {"top_eV": 0.68, "reaction_energy_with_the_by_product_in_the_gas_eV": 0.73}}]}}, "co_reactant_on_what_the_precursor_leaves_at_250_C": {"Si₃N₄": {"the_fragment": "It's the product of Mo(cht)(CO)₃ → Mo(cht)(CO)₂* + CO. The fragment is taken as given. By r²SCAN+rVV10 at 250 °C and 10 Pa it forms at 10^-7.9 s⁻¹ for each site. An atom that is called the face's may be the fragment's.", "cell": "1.16 nm², 125 atoms before the gas, 1×1 k-points and 540 eV", "whole_molecule": {"held_by": "no bond or hydrogen bond, going by distances", "shortest_distances_Å": {"its H to the face's O": 2.68}, "bader_charge_of_the_bound_molecule_e": 0.0, "binding_energy_eV": {"r²SCAN+rVV10": -0.08, "rev-vdW-DF2": -0.08, "optB88-vdW": -0.1, "HSE06-D3(BJ)": -0.09, "ωB97M-V": -0.09, "spread": "0.02 eV"}, "vibrations": "calculated", "desorption": {"log10_rate_constant_per_second": {"r²SCAN+rVV10": ["at once", "at once", "at once"], "rev-vdW-DF2": ["at once", "at once", "at once"], "optB88-vdW": [12.9, 13.0, 13.0], "HSE06-D3(BJ)": ["at once", "at once", 13.1], "ωB97M-V": ["at once", "at once", 13.1]}}}, "fastest_reaction_by_r²SCAN+rVV10_at_250_C": {"equation": "Mo(cht)(CO)₂* + H₂ → Mo(cht)(CO)₂(H₂), which leaves the face", "sort": "displacement of the whole fragment from the face", "lengths_at_its_top_Å": {"Mo–N, parting": 2.89, "Mo–H, forming": 2.32}, "barrier_eV": {"r²SCAN+rVV10": 1.01, "rev-vdW-DF2": 1.05, "optB88-vdW": 1.05, "HSE06-D3(BJ)": 1.05, "ωB97M-V": 0.98, "spread": "0.07 eV (7%)"}, "top_eV": {"r²SCAN+rVV10": 0.93, "rev-vdW-DF2": 0.97, "optB88-vdW": 0.95, "HSE06-D3(BJ)": 0.96, "ωB97M-V": 0.89, "spread": "0.08 eV (9%)"}, "reaction_energy_with_the_by_product_in_the_gas_eV": {"r²SCAN+rVV10": 1.15, "rev-vdW-DF2": 1.08, "optB88-vdW": 1.32, "HSE06-D3(BJ)": 1.24, "ωB97M-V": 1.11, "spread": "0.24 eV (21%)"}, "desorption_barrier_of_the_by_product_eV": {"r²SCAN+rVV10": 0.9, "rev-vdW-DF2": 0.8, "optB88-vdW": 1.02, "HSE06-D3(BJ)": 1.01, "ωB97M-V": 0.96, "spread": "0.22 eV (24%)"}, "vibrations": "calculated", "log10_prefactor_per_second_at_250_C": 12.0, "notes_on_the_results": {"doubts": ["A path with a saddle 0.50 eV lower was passed over, for its poorer product or its other stages."]}}, "log10_rate_of_the_fastest_reaction_per_site_per_second": {"r²SCAN+rVV10": [-7.0, -4.7, -3.2], "rev-vdW-DF2": [-7.5, -5.1, -3.5], "optB88-vdW": [-7.2, -4.9, -3.3], "HSE06-D3(BJ)": [-7.4, -5.0, -3.4], "ωB97M-V": [-6.5, -4.3, -2.8], "spread": [1.0, 0.8, 0.7]}, "other_reactions": [{"equation": "Mo(cht)(CO)₂* + H₂ → MoH(cht)(CO)₂* + H*, with that H on an atom that held the fragment", "r²SCAN+rVV10": {"top_eV": 0.95}, "notes_on_the_results": {"doubts": ["At 250 °C its product mostly falls back.", "At its path's end the fragment's metal has lost its last bond to the face, which the equation doesn't show.", "A path with a saddle 0.13 eV lower was passed over, for its poorer product or its other stages."]}}, {"equation": "Mo(cht)(CO)₂* + H₂ → MoH(CO)₂(cht·H)*", "doubts": ["Some of these results are doubtful; see the notes after them."], "r²SCAN+rVV10": {"top_eV": 1.14, "reaction_energy_eV": 0.25}, "notes_on_the_results": {"doubts": ["At 250 °C its product mostly falls back.", "A path with a saddle 0.27 eV lower was passed over, for its poorer product or its other stages.", "Its reaction energy is that of a lower form of the product, to which no way was calculated."]}}, {"equation": "Mo(cht)(CO)₂* + H₂ → Mo(cht)(CO)(H₂)* + CO", "r²SCAN+rVV10": {"top_eV": 1.92, "reaction_energy_with_the_by_product_in_the_gas_eV": 1.48}}]}}, "comparison": {"about": "These are calculated steps on ideal slabs, and no forecast of whether or where a film grows, even where the methods agree. A rule that we built on such steps called 22 of 50 published cases of selective deposition rightly (44%), where always saying “no selectivity” gets 25. What follows comes from the same states as the rates above. The precursor's uptake is how often an empty site gains it for at least a second. Where the bound molecule stays that long, every collision is assumed to count, less any that a calculated saddle before that state turns back. Otherwise it's the collisions times the chance of its likeliest reaction that leaves its central atom there. It has a range where a product can fall back or carry that atom off, or where the whole molecule, if it ignored its neighbours, would fill most sites but leaves within a second, as the further step that uses that state up takes a second or no time. Where r²SCAN+rVV10 has a by-product leave within that second, its calculated exit is the further step, and gives no range.", "log10_of_the_precursor's_uptake_on_Si₃N₄_over_that_on_SiO₂": {"r²SCAN+rVV10": ["-7.1 to -0.5", "-6.2 to 1.7", "-5.3 to 3.3"], "rev-vdW-DF2": ["-9.6 to 0.1", "-7.8 to 2.3", "-6.6 to 3.8"], "optB88-vdW": ["-12.3 to -1.1", "-8.2 to 1.3", "-6.9 to 3.0"], "HSE06-D3(BJ)": ["-6.6 to -1.1", "-6.2 to 1.3", "-5.2 to 3.0"], "ωB97M-V": ["-7.5 to -5.0", "-6.1 to -2.9", "-5.2 to -0.7"], "spread": [5.7, 5.2, 4.5]}, "at_250_C": "By r²SCAN+rVV10, on Si₃N₄ the precursor is taken up by reacting (Mo(cht)(CO)₃ → Mo(cht)(CO)₂* + CO), at about 10^-8 s⁻¹, or at very roughly 10^-3 s⁻¹ if the product of another path (N–H* + Mo(cht)(CO)₃ → N–Mo(CO)₃(cht·H)*), which can fall back, is used up at once. On SiO₂ the precursor is taken up by reacting (O–H* + Mo(cht)(CO)₃ → O–Mo(CO)₃(cht·H)*), at about 10^-4 s⁻¹, or at about 10^-2 s⁻¹ if that product, which can fall back, is used up at once. On SiO₂ that reaction may have an easier way than the one that is given, so the rate may be too low. Its calculated uptake is left undecided between the two by r²SCAN+rVV10, rev-vdW-DF2, optB88-vdW and HSE06-D3(BJ), but at least tenfold faster on SiO₂ by ωB97M-V."}, "run_times": {"about": "Measured hours of all the calculations that this pair draws on, most of which other records share. A card is a GPU.", "programs": ["dft", "dft", "PET-MAD-S 1.6.0", "simple-dftd3 1.7"], "r²SCAN+rVV10": {"core_hours": 804.6, "card_hours": 0.48}, "rev-vdW-DF2": {"core_hours": 24.38}, "optB88-vdW": {"core_hours": 21.76}, "HSE06-D3(BJ)": {"core_hours": 53.63, "card_hours": 0.09}, "ωB97M-V": {"core_hours": 296.96, "card_hours": 0.2}, "searches, and other runs": {"core_hours": 369.6, "card_hours": 0.49}}}